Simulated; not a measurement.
{"title": "Selective deposition: MoO₂Cl₂ [dichlorodioxomolybdenum] on a layer of the inhibitor BuSH [butanethiol] on Si(100)-(2×1), with one NH₂ and one H on each dimer, and every NH₂ on the same side of the row", "layer": {"each_molecule_binds_by": "BuSH + NH₂* → C₄H₉S* + NH₃", "molecules_in_the_full_cell": 4, "molecules_per_nm2": 3.4, "note": "The layer is taken as given here, whether or not it would form and last at a process's temperature."}, "notation": "A star marks what is bound to the surface, and an inhibitor's group is written as its formula in square brackets.", "series": [{"series": "Selective deposition: MoO₂Cl₂ [dichlorodioxomolybdenum] on a layer of BuSH [butanethiol] on each surface", "what_changes": "the surface"}, {"series": "Selective deposition: each precursor on a layer of BuSH [butanethiol] on Si(100)-(2×1), with one NH₂ and one H on each dimer, and every NH₂ on the same side of the row", "what_changes": "the precursor"}, {"series": "Selective deposition: MoO₂Cl₂ [dichlorodioxomolybdenum] on a layer of each inhibitor on Si(100)-(2×1), with one NH₂ and one H on each dimer, and every NH₂ on the same side of the row", "what_changes": "the inhibitor"}], "method": {"slab": "The slab was cut from the bulk crystal, with 7 atomic layers and an H-capped back. The lowest 2 layers and their H are held. The top's arrangement is the lowest in DFT of several that annealing with the learned potential PET-MAD-S proposed. Learned potentials proposed the layer's packing. For this record DFT relaxed all but the 32 held atoms of the slab's 132 (Si₅₆C₁₆H₅₆S₄), in a periodic cell of 10.87 by 10.87 Å at 90° (1.18 nm²) that is 30 Å high. Those atoms and that height are the full layer's.", "dft": "Plane-wave PAW DFT, with a cutoff of 540 eV (around which the plane waves fade out), a 2×2 mesh of k-points shifted from Γ by 0.5 and 0.5 of a step, Gaussian smearing of 0.01 eV and a dipole correction. Each gas is one molecule in a box, at the same cutoff. Structures were converged on r²SCAN+rVV10's own forces, to 0.05 eV/Å, or at worst 0.1, unless a doubt says otherwise, by our optimiser, in which a learned potential only chooses the next point. Each energy is then a single point with a search for lower electronic states, magnetic ones included. The values in HSE06-D3(BJ), optB88-vdW and rev-vdW-DF2 are such single points on r²SCAN+rVV10's structures, and not those methods' own minima or saddles.", "search": "The structures were proposed by the potential PET-MAD (PET-MAD-S 1.6, learned from r²SCAN without spin), with D3(BJ) added. For binding, the whole precursor was dropped on the layer from up to 32 starts, and the lowest were briefly annealed with the layer. A reaction's own start counts as bound too, unless the potential's way in to it has a hump that would hinder it. A lower start behind such a hump is noted, or listed as a reaction if it binds by over 1.8 eV. Each search's energies count from the lowest, in DFT, of a few forms of the layer alone, among them any lower one that it had itself made. These reactions were searched, unless a note says otherwise: up to three sorts with the face itself, at the roomiest places that the layer leaves, and the likeliest of a few sorts of attack on the inhibitor. For each, the precursor was lowered into the layer from up to 32 starts, held with its bonds half made, and annealed. The lowest structures were climbed to saddles, or scanned along those bonds. Where the top was low, the precursor was also drawn back out by stages, to look for a higher point on its way in. DFT then converged the best path's top and its products, but didn't follow the path between them. A saddle has a negative curvature in DFT along the reacting bonds, and may have soft unstable motions besides. Where none was reached, the top is a structure that springs held, without the springs' energy, which can lie above or below the true saddle. Where the way in has a top too, the values are for the one whose free energy at 500 K is estimated to be higher, and each rate takes whichever is higher by its own method and temperature. A second learned potential also annealed some of the best structures, and its structure is used where DFT found that clearly lower. A lower pose or path, or another reaction altogether, may exist.", "states": "All of these are r²SCAN+rVV10's, unless a key names another method. An atom's number is its place in the cell, and a bonded neighbour is any atom within about 1.3 times the sum of the covalent radii, which at a saddle can be a mere contact. Energies count from the surface before the step, with any arriving gas far away. Bader's charges are left out where their basins were doubtful, and on a slab with covalent bonds between like atoms, where their signs can mislead. Löwdin's are on another scale, and are too positive by the electrons that their orbitals miss, as their mean shows. Atoms' moments are Hirshfeld's. A slab's gap and edges are those of the whole thin slab at its k-points, surface states and underside included, so they aren't the material's own. Those points omit Γ, so they can overstate even the slab's gap, and serve only to compare states. The dipole is the whole cell's, and is positive where its positive end is on top. The room above a site is the mean distance to the inhibitors' nearest heavy atom from points 1.5, 3 and 4.5 Å above it, each counted up to 6 Å. Positions are those of the precursor and the atoms that hold it, with the vacuum along +z.", "rates": "Rates are by transition-state theory, from each named method's energies on r²SCAN+rVV10's structures, with a value for each temperature. The spread is the range of the methods' logarithms. rev-vdW-DF2 and optB88-vdW are close kin, so their agreement shows little. Gases are ideal, with their translation, rigid rotation, symmetry number and spin. Calculated vibrations are r²SCAN+rVV10's harmonic ones, of the whole molecule and of the surface's light atoms that it engages. A small imaginary one counts as real, and any under 50 cm⁻¹ is raised to that. Vibrations from the clean face are r²SCAN+rVV10's harmonic ones for the same sort of state without the inhibitor, so they leave out any entropy that crowding takes. Estimated vibrations come from a rule of ours, which turns a gas's rigid motions into soft vibrations and is fitted to calculated ones, so their prefactors are only typical ones. On 919 calculated states, most of them outside that fit, it misses the free energy's thermal part by 12% on average (about 13-fold in a rate at 280 °C), and by far more with bulky ligands, so it's shifted to match a like calculated state where there is one. Every site is taken to cover 0.2 nm², to match the calculated one, to ignore its neighbours and to trap each molecule that strikes it while it's empty. Desorption follows from that by detailed balance. “At once” marks a constant over kT/h, about 10¹³ s⁻¹, where this theory fails and no spread is given. A reaction's rate is how fast an unreacted site is converted for good, if that were its only reaction. A product can fall back until its by-product leaves, or until a further step uses it up, which is assumed to take a second. Only the time that a site spends unreacted is counted, so a rate can exceed that step's. The rate includes the wait for a molecule, so it can't exceed the collisions, and methods that all reach that limit may still differ on the barrier. Tunnelling, other conformers and a weakly bound molecule's free gliding are left out, so the spread isn't the whole error. These are single steps on an ideal face, and not rates of growth."}, "known_errors": ["This method's transition states missed our check against measurements: r²SCAN+rVV10 put 18 of 19, mostly of small molecules on silicon and metals, lower against the gas than experiments do, and was off by 0.38 eV on average (76% of their mean size, or 3.7 decades in a rate at 250 °C), and rev-vdW-DF2 by 0.30 eV (59%). A second check judged r²SCAN+rVV10's mean errors by pass marks that we fixed beforehand. Its measurements are mostly of small molecules, and its desorptions mostly of weakly bound ones, near 200 K. The 55 free-energy barriers to desorption from metals were 22% off, mostly too high, which passes, but is no better than guessing one value for all (rev-vdW-DF2 was 30% off, mostly too low, and misses). Without Au and Ag r²SCAN+rVV10's error is 32%, which would miss. The 31 on bare oxides and graphite were 18% off, which passes (rev-vdW-DF2 was 29% off, and misses). The 20 prefactors of desorption were 1.5 decades off, mostly too high, which only just passes, but is no better than guessing one value for all. The 16 free-energy barriers to a first reaction on metals were 26% off, mostly too low, which misses (rev-vdW-DF2 was 26% off, mostly too low, and misses). The 14 free-energy barriers to a layer's decomposition on metals were 51% off, mostly too high, which misses, and is no better than guessing one value for all (rev-vdW-DF2 was 50% off, and misses). The worst was four times too high, in a perfect layer that left its fragments no free site, and 3 more layers gave no value. The 10 chances that a precursor reacts at a collision were 4.2 decades off, too high in 8, which misses, and is no better than guessing one value for all (rev-vdW-DF2 was 4.0 decades off, too high in 8, and misses). About half of those references are our estimates from the dose that saturates a face, whereas the calculation is for its best site. The 12 chances that H₂ or CH₄ reacts at a collision with a metal were 1.6 decades off, too high in 12, which passes (rev-vdW-DF2 was 1.0 decades off, too high in 10, and passes). The 43 full layers' densities were 27% off, which misses. On metals the outcome was right for 42 of 43 molecules that react on heating, and 18 of 27 that leave whole, which misses. Another 5 of its slowest cases hadn't ended. No rate was checked for a precursor of Mo, Ru or Hf, on a native oxide, or for any precursor on a layer.", "The layer is one packing in a small periodic cell, on an ideal slab, and a missing molecule repeats in every cell. A real layer has a range of gaps, and boundaries and dirt, and can spread aside to make room. A co-reactant can also change it, as by hydrolysing a silane's remaining ligands. So these numbers don't say whether a real film grows. No barrier in a layer has been checked against a measurement.", "Forty cases on layers were searched again, from another seed and with twice the effort. In r²SCAN+rVV10, 76 bound states moved by 0.06 eV on average (5% of the binding), and three were lower by 0.2 to 0.9 eV. 126 reactions' tops moved by 0.15 eV (13% of their mean distance from the gas's level): 12 were lower by 0.2 to 1.3 eV, and 14 higher by 0.2 to 1.0. So the fastest rate at 250 °C moved over a hundredfold on 17 of 75 faces. Both searches share their potentials and their rules for sites, and can miss the same path.", "Outside the rates, energies are electronic ones, extrapolated to no smearing, with no zero-point, thermal or entropy terms and no spin–orbit coupling. They hold for this slab and coverage, and the slab's size wasn't varied for this case.", "These are calculated steps on ideal slabs, and no forecast of whether or where a film grows, even where the methods agree. A rule that we built on such steps called 22 of 50 published cases of selective deposition rightly (44%), where always saying “no selectivity” gets 25."], "on_the_full_layer": {"the_layer_alone": {"room_above_the_roomiest_site_Å": 2.5, "loewdin_charges_e": {"mean of all atoms": 0.03}, "gap_eV": {"r²SCAN+rVV10": 1.46, "HSE06-D3(BJ)": 1.92}, "band_edges_from_the_vacuum_eV": {"r²SCAN+rVV10": {"highest_filled": -4.84, "lowest_empty": -3.38}, "HSE06-D3(BJ)": {"highest_filled": -5.16, "lowest_empty": -3.24}}, "dipole_e_Å": 0.15}, "binding": {"value": {"quantity": "adsorption energy of the whole precursor, which is negative where it binds", "eV": {"r²SCAN+rVV10": -0.41, "HSE06-D3(BJ)": -0.51, "optB88-vdW": -0.51, "rev-vdW-DF2": -0.34}, "agreement": "The slab's 4 methods with dispersion agree on the sign, and span 0.17 eV, or 41% of r²SCAN+rVV10's value."}, "held_by": "no bond or hydrogen bond, going by distances", "shortest_distances_Å": {"its Mo to an inhibitor's H": 3.16}, "height_of_its_Mo_above_the_undisturbed_layer's_highest_heavy_atom_Å": 1.3}, "reactions": [{"sort": "a reaction in which the face's Si–Si bond parts", "equation": "MoO₂Cl₂ → MoOCl₂* + O*"}, {"sort": "an attack at the S that anchors the inhibitor, with a ligand going to the face's Si", "equation": "[C₄H₉S]* + MoO₂Cl₂ → Cl* + [C₄H₉S]MoO₂Cl", "outcome": "DFT converged a saddle, which in the learned potential leads from the whole precursor to the products. On the way in between the inhibitors, the potential found no hump that lay above both its own top of the reaction and a level 1.1 eV under the gas.", "doubts": ["Some of these results are doubtful; see the notes after them."], "values": [{"quantity": "energy of the saddle, from the layer and the gas apart", "eV": {"r²SCAN+rVV10": 0.84, "HSE06-D3(BJ)": 0.64, "optB88-vdW": 0.65, "rev-vdW-DF2": 0.82}, "agreement": "The slab's 4 methods with dispersion agree on the sign, and span 0.20 eV, or 24% of r²SCAN+rVV10's value."}, {"quantity": "barrier, from the bound precursor to the saddle", "eV": {"r²SCAN+rVV10": 1.25, "HSE06-D3(BJ)": 1.15, "optB88-vdW": 1.16, "rev-vdW-DF2": 1.16}, "agreement": "The slab's 4 methods with dispersion span 0.10 eV, or 8% of r²SCAN+rVV10's value."}, {"quantity": "reaction energy with all the products on the surface, from the layer and the gas apart", "eV": {"r²SCAN+rVV10": -0.53, "HSE06-D3(BJ)": -0.65, "optB88-vdW": -0.71, "rev-vdW-DF2": -0.49}, "agreement": "The slab's 4 methods with dispersion agree on the sign, and span 0.22 eV, or 42% of r²SCAN+rVV10's value."}, {"quantity": "reaction energy with its last product in the gas, from the layer and the gas apart", "eV": {"r²SCAN+rVV10": 0.22, "HSE06-D3(BJ)": 0.26, "optB88-vdW": 0.31, "rev-vdW-DF2": 0.2}, "agreement": "The slab's 4 methods with dispersion agree on the sign, and span 0.11 eV, or 50% of r²SCAN+rVV10's value."}], "states": [{"state": "the reaction's top", "energy_eV": 0.84, "lengths_Å": {"Mo133–S109": 2.43, "Cl136–Si49": 2.47, "Mo133–Cl136": 2.6, "S109–Si49": 2.66}, "height_of_its_Mo_above_the_undisturbed_layer's_highest_heavy_atom_Å": -1.3, "bonded_neighbours_Å": {"Mo133": "O134 1.68, O135 1.69, Cl137 2.28, Cl136 2.60, S109 2.43", "Cl136": "Si49 2.47, Mo133 2.60"}, "loewdin_charges_e": {"Si49": 0.3, "S109": -0.04, "Mo133": 1.46, "Cl136": -0.3, "mean of all atoms": 0.03}, "gap_eV": {"r²SCAN+rVV10": 1.27, "HSE06-D3(BJ)": 1.78}, "dipole_e_Å": -0.16}, {"state": "the products on the surface", "energy_eV": -0.53, "lengths_Å": {"Mo133–S109": 2.3, "Cl136–Si49": 2.08, "Mo133–Cl136": 4.02, "S109–Si49": 5.15}, "height_of_its_Mo_above_the_undisturbed_layer's_highest_heavy_atom_Å": 0.4, "bonded_neighbours_Å": {"Si49": "Cl136 2.08, Si41 2.35, Si48 2.35, Si52 2.39", "S109": "C108 1.84, Mo133 2.30", "Mo133": "O135 1.69, O134 1.69, Cl137 2.27, S109 2.30", "Cl136": "Si49 2.08"}, "loewdin_charges_e": {"Si49": 0.37, "S109": -0.08, "Mo133": 1.46, "Cl136": -0.23, "mean of all atoms": 0.03}, "gap_eV": {"r²SCAN+rVV10": 1.35, "HSE06-D3(BJ)": 1.91}, "dipole_e_Å": -0.18}, {"state": "the surface without what leaves", "energy_eV": 0.22, "lengths_Å": {"Cl136–Si49": 2.09}, "bonded_neighbours_Å": {"Si49": "Cl136 2.09, Si41 2.34, Si48 2.35, Si52 2.40", "Cl136": "Si49 2.09"}, "loewdin_charges_e": {"Si49": 0.37, "Cl136": -0.24, "mean of all atoms": 0.04}, "gap_eV": {"r²SCAN+rVV10": 1.45, "HSE06-D3(BJ)": 1.92}, "dipole_e_Å": 0.08}], "positions_Å": {"the reaction's top": "Si41 4.14 6.72 13.80; Si48 1.45 4.02 13.82; Si49 3.29 4.88 15.07; Si52 5.06 3.21 14.90; C108 2.18 8.12 17.33; S109 2.22 6.32 17.04; Mo133 3.58 5.48 18.87; O134 2.67 4.66 20.01; O135 3.78 7.03 19.51; Cl136 3.04 3.59 17.16; Cl137 5.72 4.70 18.79"}, "notes_on_the_results": {"doubts": ["Its saddle is so flat that the precursor's and the reacting atoms' vibrations show no unstable mode, so it may be only a shoulder."]}}], "not_searched": ["The layer leaves no site for addition of the face's N–H to its oxo ligand.", "The layer leaves no site for exchange of its Cl with the face's N–H.", "The clean face's reaction Si–H* + MoO₂Cl₂ → Si–(MoO₂Cl₂·H)* wasn't searched here."], "rates": {"celsius": [250, 400, 550], "gas_pressure_Pa": 10, "log10_collisions_with_a_site_per_second": [4.2, 4.2, 4.1], "the_whole_molecule": {"vibrations": "estimated", "entropy_of_adsorption_J_per_mol_K_at_400_C_and_1_bar": -163, "desorption": {"log10_rate_constant_per_second": {"r²SCAN+rVV10": ["at once", "at once", "at once"], "rev-vdW-DF2": ["at once", "at once", "at once"], "optB88-vdW": [12.9, "at once", "at once"], "HSE06-D3(BJ)": [12.9, "at once", "at once"]}}, "log10_share_of_sites_taken_if_it_did_not_react": {"r²SCAN+rVV10": [-9.7, -10.3, -10.7], "rev-vdW-DF2": [-10.3, -10.8, -11.1], "optB88-vdW": [-8.7, -9.5, -10.1], "HSE06-D3(BJ)": [-8.7, -9.6, -10.1], "spread": [1.6, 1.3, 1.0]}}, "reactions": [{"equation": "MoO₂Cl₂ → MoOCl₂* + O*"}, {"equation": "[C₄H₉S]* + MoO₂Cl₂ → Cl* + [C₄H₉S]MoO₂Cl, where the inhibitor's group is in square brackets", "vibrations": "estimated", "over_its_transition_state_from_the_bound_molecule": {"log10_prefactor_per_second_at_400_C": 10.4, "arrhenius_activation_energy_eV_at_400_C": {"r²SCAN+rVV10": 1.25, "rev-vdW-DF2": 1.16, "optB88-vdW": 1.16, "HSE06-D3(BJ)": 1.15}, "log10_rate_constant_per_second": {"r²SCAN+rVV10": [-1.7, 1.0, 2.7], "rev-vdW-DF2": [-0.8, 1.7, 3.3], "optB88-vdW": [-0.9, 1.6, 3.2], "HSE06-D3(BJ)": [-0.7, 1.7, 3.3], "spread": [1.0, 0.7, 0.6]}}, "log10_reverse_rate_constant_per_second": {"r²SCAN+rVV10": [-0.5, 2.5, 4.5], "rev-vdW-DF2": [0.1, 3.0, 4.9], "optB88-vdW": [-0.4, 2.6, 4.5], "HSE06-D3(BJ)": [0.2, 3.1, 4.9], "spread": [0.7, 0.6, 0.4]}, "desorption_of_its_by_product": {"log10_rate_constant_per_second": {"r²SCAN+rVV10": ["at once", "at once", "at once"], "rev-vdW-DF2": ["at once", "at once", "at once"], "optB88-vdW": [11.9, "at once", "at once"], "HSE06-D3(BJ)": [13.0, "at once", "at once"]}}, "log10_chance_that_a_colliding_molecule_reacts_before_it_leaves": {"r²SCAN+rVV10": [-15.5, -13.4, -12.1], "rev-vdW-DF2": [-15.3, -13.3, -12.0], "optB88-vdW": [-13.7, -12.0, -10.9], "HSE06-D3(BJ)": [-13.7, -12.0, -10.9], "spread": [1.8, 1.4, 1.2]}, "log10_rate_per_site_per_second_if_it_were_the_only_reaction": {"r²SCAN+rVV10": [-11.3, -9.3, -8.0], "rev-vdW-DF2": [-11.1, -9.1, -7.8], "optB88-vdW": [-9.5, -7.9, -6.8], "HSE06-D3(BJ)": [-9.4, -7.8, -6.8], "spread": [1.9, 1.5, 1.2]}}]}}, "on_the_layer_with_one_molecule_missing": {"the_layer_alone": {"room_above_the_roomiest_site_Å": 3.6, "loewdin_charges_e": {"mean of all atoms": 0.04}, "gap_eV": {"r²SCAN+rVV10": 1.53, "HSE06-D3(BJ)": 1.98}, "band_edges_from_the_vacuum_eV": {"r²SCAN+rVV10": {"highest_filled": -4.8, "lowest_empty": -3.27}, "HSE06-D3(BJ)": {"highest_filled": -5.11, "lowest_empty": -3.13}}, "dipole_e_Å": 0.24}, "binding": {"value": {"quantity": "adsorption energy of the whole precursor, which is negative where it binds", "eV": {"r²SCAN+rVV10": -1.17, "HSE06-D3(BJ)": -1.33, "optB88-vdW": -1.26, "rev-vdW-DF2": -1.05}, "agreement": "The slab's 4 methods with dispersion agree on the sign, and span 0.28 eV, or 24% of r²SCAN+rVV10's value."}, "held_by": "bonding of its Mo to the face's N and hydrogen bonding of its Cl to the face's H", "shortest_distances_Å": {"its Cl to the face's H": 2.42, "its Mo to the face's N": 2.31}, "height_of_its_Mo_above_the_undisturbed_layer's_highest_heavy_atom_Å": -1.8}, "reactions": [{"sort": "addition of the face's N–H to its oxo ligand", "equation": "N–H* + MoO₂Cl₂ → N–MoOCl₂(OH)*"}, {"sort": "exchange of its Cl with the face's N–H", "equation": "N–H* + MoO₂Cl₂ → N–MoO₂Cl* + HCl"}, {"sort": "a reaction in which the face's Si–Si bond parts", "equation": "MoO₂Cl₂ → MoOCl₂* + O*", "outcome": "DFT converged a saddle, which in the learned potential leads from the whole precursor to the products. On the way in between the inhibitors, the potential found no hump that lay above both its own top of the reaction and a level 1.1 eV under the gas.", "values": [{"quantity": "energy of the saddle, from the layer and the gas apart", "eV": {"r²SCAN+rVV10": -0.52, "HSE06-D3(BJ)": -0.65, "optB88-vdW": -0.58, "rev-vdW-DF2": -0.41}, "agreement": "The slab's 4 methods with dispersion agree on the sign, and span 0.24 eV, or 46% of r²SCAN+rVV10's value."}, {"quantity": "barrier, from the bound precursor to the saddle", "eV": {"r²SCAN+rVV10": 0.65, "HSE06-D3(BJ)": 0.67, "optB88-vdW": 0.68, "rev-vdW-DF2": 0.64}, "agreement": "The slab's 4 methods with dispersion span 0.04 eV, or 6% of r²SCAN+rVV10's value."}, {"quantity": "that top less the same reaction's on the clean face, each from its own reactants apart, in its own cell and at its own best site, which needn't be the same one", "eV": {"r²SCAN+rVV10": 0.19, "HSE06-D3(BJ)": 0.1, "optB88-vdW": 0.15, "rev-vdW-DF2": 0.22}, "agreement": "The slab's 4 methods with dispersion agree on the sign, and span 0.12 eV, or 63% of r²SCAN+rVV10's value."}, {"quantity": "reaction energy with all the products on the surface, from the layer and the gas apart", "eV": {"r²SCAN+rVV10": -1.99, "HSE06-D3(BJ)": -2.48, "optB88-vdW": -1.86, "rev-vdW-DF2": -1.59}, "agreement": "The slab's 4 methods with dispersion agree on the sign, and span 0.89 eV, or 45% of r²SCAN+rVV10's value."}], "states": [{"state": "the reaction's top", "energy_eV": -0.52, "lengths_Å": {"O124–Si51": 2.27, "O124–Si56": 1.81, "Si51–Si56": 2.61, "Mo122–O124": 1.9}, "height_of_its_Mo_above_the_undisturbed_layer's_highest_heavy_atom_Å": -2.2, "bonded_neighbours_Å": {"Si56": "N77 1.80, O124 1.81, Si48 2.34, Si47 2.44", "O124": "Si56 1.81, Si51 2.27, Mo122 1.90"}, "loewdin_charges_e": {"Si51": 0.27, "Si56": 0.74, "O124": -0.67, "mean of all atoms": 0.04}, "moments_muB": {"cell": 0.0, "Mo122": 0.4, "Si51": -0.12}, "gap_eV": {"r²SCAN+rVV10": 0.66, "HSE06-D3(BJ)": 1.05}, "dipole_e_Å": -0.18}, {"state": "the products on the surface", "energy_eV": -1.99, "lengths_Å": {"O124–Si51": 1.67, "O124–Si56": 1.66, "Si51–Si56": 3.13, "Mo122–O124": 2.45}, "height_of_its_Mo_above_the_undisturbed_layer's_highest_heavy_atom_Å": -2.5, "bonded_neighbours_Å": {"Si51": "H73 1.48, O124 1.67, Si43 2.35, Si46 2.35", "Si56": "O124 1.66, N77 1.77, Si48 2.33, Si47 2.35", "O124": "Si56 1.66, Si51 1.67, Mo122 2.45"}, "loewdin_charges_e": {"Si51": 0.71, "Si56": 0.93, "O124": -0.77, "mean of all atoms": 0.04}, "gap_eV": {"r²SCAN+rVV10": 0.4, "HSE06-D3(BJ)": 1.03}, "dipole_e_Å": -0.47}]}, {"sort": "an attack at the S that anchors the inhibitor, with a ligand going to the face's Si", "equation": "[C₄H₉S]* + MoO₂Cl₂ → Cl* + [C₄H₉S]MoO₂Cl", "outcome": "DFT converged a saddle, which in the learned potential leads from the whole precursor to the products. On the way in between the inhibitors, the potential found no hump that lay above both its own top of the reaction and a level 1.1 eV under the gas.", "values": [{"quantity": "energy of the saddle, from the layer and the gas apart", "eV": {"r²SCAN+rVV10": 0.07, "HSE06-D3(BJ)": -0.09, "optB88-vdW": -0.07, "rev-vdW-DF2": 0.11}, "agreement": "The slab's 4 methods with dispersion disagree on the sign, and span 0.20 eV, about a value near zero."}, {"quantity": "barrier, from the bound precursor to the saddle", "eV": {"r²SCAN+rVV10": 1.24, "HSE06-D3(BJ)": 1.24, "optB88-vdW": 1.19, "rev-vdW-DF2": 1.16}, "agreement": "The slab's 4 methods with dispersion span 0.08 eV, or 6% of r²SCAN+rVV10's value."}, {"quantity": "reaction energy with all the products on the surface, from the layer and the gas apart", "eV": {"r²SCAN+rVV10": -0.76, "HSE06-D3(BJ)": -0.95, "optB88-vdW": -0.9, "rev-vdW-DF2": -0.7}, "agreement": "The slab's 4 methods with dispersion agree on the sign, and span 0.25 eV, or 33% of r²SCAN+rVV10's value."}, {"quantity": "reaction energy with its last product in the gas, from the layer and the gas apart", "eV": {"r²SCAN+rVV10": 0.2, "HSE06-D3(BJ)": 0.27, "optB88-vdW": 0.29, "rev-vdW-DF2": 0.19}, "agreement": "The slab's 4 methods with dispersion agree on the sign, and span 0.10 eV, or 50% of r²SCAN+rVV10's value."}], "states": [{"state": "the reaction's top", "energy_eV": 0.07, "lengths_Å": {"Mo122–S98": 2.49, "Cl125–Si49": 2.24, "Mo122–Cl125": 2.72, "S98–Si49": 2.85}, "height_of_its_Mo_above_the_undisturbed_layer's_highest_heavy_atom_Å": -1.9, "bonded_neighbours_Å": {"S98": "C97 1.84, Mo122 2.49", "Mo122": "O124 1.69, O123 1.69, Cl126 2.33, Cl125 2.72, N77 2.44, S98 2.49", "Cl125": "Si49 2.24, Mo122 2.72"}, "loewdin_charges_e": {"Si49": 0.33, "S98": -0.14, "Mo122": 1.48, "Cl125": -0.24, "mean of all atoms": 0.04}, "gap_eV": {"r²SCAN+rVV10": 1.54, "HSE06-D3(BJ)": 2.01}, "dipole_e_Å": -0.28}, {"state": "the products on the surface", "energy_eV": -0.76, "lengths_Å": {"Mo122–S98": 2.36, "Cl125–Si49": 2.09, "Mo122–Cl125": 3.5, "S98–Si49": 5.03}, "height_of_its_Mo_above_the_undisturbed_layer's_highest_heavy_atom_Å": -1.5, "bonded_neighbours_Å": {"Si49": "Cl125 2.09, Si41 2.34, Si48 2.35, Si52 2.42", "S98": "C97 1.83, Mo122 2.36", "Cl125": "Si49 2.09"}, "loewdin_charges_e": {"Si49": 0.37, "S98": -0.17, "Mo122": 1.48, "Cl125": -0.23, "mean of all atoms": 0.04}, "gap_eV": {"r²SCAN+rVV10": 1.52, "HSE06-D3(BJ)": 1.98}, "dipole_e_Å": -0.26}, {"state": "the surface without what leaves", "energy_eV": 0.2, "lengths_Å": {"Cl125–Si49": 2.1}, "bonded_neighbours_Å": {"Si49": "Cl125 2.10, Si48 2.35, Si41 2.35, Si52 2.40", "Cl125": "Si49 2.10"}, "loewdin_charges_e": {"Si49": 0.36, "Cl125": -0.26, "mean of all atoms": 0.04}, "gap_eV": {"r²SCAN+rVV10": 1.54, "HSE06-D3(BJ)": 1.99}, "dipole_e_Å": 0.14}]}], "not_searched": ["The clean face's reaction Si–H* + MoO₂Cl₂ → Si–(MoO₂Cl₂·H)* wasn't searched here."], "rates": {"celsius": [250, 400, 550], "gas_pressure_Pa": 10, "log10_collisions_with_a_site_per_second": [4.2, 4.2, 4.1], "the_whole_molecule": {"vibrations": "estimated", "entropy_of_adsorption_J_per_mol_K_at_400_C_and_1_bar": -203, "desorption": {"log10_prefactor_per_second_at_400_C": 18.5, "arrhenius_activation_energy_eV_at_400_C": {"r²SCAN+rVV10": 1.09, "rev-vdW-DF2": 0.97, "optB88-vdW": 1.18, "HSE06-D3(BJ)": 1.25}, "log10_rate_constant_per_second": {"r²SCAN+rVV10": [8.0, 10.3, 11.8], "rev-vdW-DF2": [9.1, 11.2, 12.6], "optB88-vdW": [7.1, 9.7, 11.3], "HSE06-D3(BJ)": [6.5, 9.2, 10.9], "spread": [2.6, 2.0, 1.7]}}, "log10_share_of_sites_taken_if_it_did_not_react": {"r²SCAN+rVV10": [-3.8, -6.2, -7.7], "rev-vdW-DF2": [-4.9, -7.1, -8.4], "optB88-vdW": [-2.9, -5.5, -7.2], "HSE06-D3(BJ)": [-2.3, -5.0, -6.8], "spread": [2.6, 2.1, 1.6]}}, "reactions": [{"equation": "N–H* + MoO₂Cl₂ → N–MoOCl₂(OH)*"}, {"equation": "N–H* + MoO₂Cl₂ → N–MoO₂Cl* + HCl"}, {"equation": "MoO₂Cl₂ → MoOCl₂* + O*", "note": "By r²SCAN+rVV10 at 400 °C its product mostly falls back, so its rate rests on the assumed further step, and would be higher if that is quicker.", "vibrations": "calculated and estimated", "over_its_transition_state_from_the_bound_molecule": {"log10_prefactor_per_second_at_400_C": 13.2, "arrhenius_activation_energy_eV_at_400_C": {"r²SCAN+rVV10": 0.71, "rev-vdW-DF2": 0.7, "optB88-vdW": 0.73, "HSE06-D3(BJ)": 0.73}, "log10_rate_constant_per_second": {"r²SCAN+rVV10": [6.4, 7.9, 8.9], "rev-vdW-DF2": [6.5, 8.0, 9.0], "optB88-vdW": [6.2, 7.7, 8.7], "HSE06-D3(BJ)": [6.2, 7.7, 8.7], "spread": [0.3, 0.3, 0.3]}}, "log10_reverse_rate_constant_per_second": {"r²SCAN+rVV10": [-0.6, 2.5, 4.5], "rev-vdW-DF2": [2.1, 4.7, 6.3], "optB88-vdW": [1.3, 4.0, 5.7], "HSE06-D3(BJ)": [-4.0, -0.1, 2.4], "spread": [6.1, 4.8, 3.9]}, "log10_rate_of_first_reaching_its_product_per_site_per_second": {"r²SCAN+rVV10": [2.6, 1.7, 1.2], "rev-vdW-DF2": [1.6, 0.9, 0.5], "optB88-vdW": [3.2, 2.2, 1.6], "HSE06-D3(BJ)": [3.7, 2.7, 2.0], "spread": [2.1, 1.8, 1.5]}, "log10_rate_per_site_per_second_if_it_were_the_only_reaction": {"r²SCAN+rVV10": [2.5, -0.8, -3.4], "rev-vdW-DF2": [-0.6, -3.8, -5.8], "optB88-vdW": [2.0, -1.8, -4.2], "HSE06-D3(BJ)": [3.7, 2.5, -0.4], "spread": [4.3, 6.3, 5.4]}}, {"equation": "[C₄H₉S]* + MoO₂Cl₂ → Cl* + [C₄H₉S]MoO₂Cl, where the inhibitor's group is in square brackets", "vibrations": "estimated", "over_its_transition_state_from_the_bound_molecule": {"log10_prefactor_per_second_at_400_C": 13.2, "arrhenius_activation_energy_eV_at_400_C": {"r²SCAN+rVV10": 1.3, "rev-vdW-DF2": 1.22, "optB88-vdW": 1.25, "HSE06-D3(BJ)": 1.3}, "log10_rate_constant_per_second": {"r²SCAN+rVV10": [0.7, 3.5, 5.3], "rev-vdW-DF2": [1.5, 4.1, 5.8], "optB88-vdW": [1.2, 3.8, 5.6], "HSE06-D3(BJ)": [0.7, 3.5, 5.3], "spread": [0.8, 0.6, 0.5]}}, "log10_reverse_rate_constant_per_second": {"r²SCAN+rVV10": [4.7, 6.6, 7.8], "rev-vdW-DF2": [4.9, 6.7, 7.9], "optB88-vdW": [4.6, 6.5, 7.7], "HSE06-D3(BJ)": [4.3, 6.3, 7.6], "spread": [0.6, 0.4, 0.3]}, "desorption_of_its_by_product": {"log10_rate_constant_per_second": {"r²SCAN+rVV10": [11.6, "at once", "at once"], "rev-vdW-DF2": [12.3, "at once", "at once"], "optB88-vdW": [9.4, 11.8, "at once"], "HSE06-D3(BJ)": [9.2, 11.6, 13.2], "spread": [3.1, null, null]}}, "log10_chance_that_a_colliding_molecule_reacts_before_it_leaves": {"r²SCAN+rVV10": [-7.2, -6.8, -6.5], "rev-vdW-DF2": [-7.7, -7.2, -6.8], "optB88-vdW": [-6.0, -5.8, -5.7], "HSE06-D3(BJ)": [-5.8, -5.7, -5.6], "spread": [1.9, 1.5, 1.2]}, "log10_rate_per_site_per_second_if_it_were_the_only_reaction": {"r²SCAN+rVV10": [-3.0, -2.7, -2.4], "rev-vdW-DF2": [-3.4, -3.0, -2.7], "optB88-vdW": [-1.7, -1.7, -1.6], "HSE06-D3(BJ)": [-1.5, -1.5, -1.5], "spread": [1.9, 1.5, 1.2]}}]}}, "run_times": ["annealing of the layer with the learned potential PET-MAD and D3(BJ), 2 runs (121 to 132 atoms): 238 to 327 s each on 16 vCPUs (Intel Xeon).", "search for the precursor's poses on the layer with the learned potential PET-MAD and D3(BJ), 2 runs (126 to 137 atoms): 625 to 684 s each on 16 vCPUs (AMD EPYC).", "search for the precursor's reaction in the layer with the learned potential PET-MAD and D3(BJ), 6 runs (126 to 137 atoms): 1,806 to 3,289 s each on 16 vCPUs (AMD EPYC).", "r²SCAN+rVV10 relaxation of a molecule in the DFT code, with the learned potential PET-MAD choosing the steps, 4 runs (2 to 18 atoms): 15 to 101 s each on 8 vCPUs (AMD EPYC, Intel Xeon).", "r²SCAN+rVV10 single point of a molecule in the DFT code, with a search for lower electronic states, 4 runs (2 to 18 atoms): 16 to 112 s each on 8 vCPUs (AMD EPYC, Intel Xeon).", "r²SCAN+rVV10 relaxation, with the learned potential PET-MAD choosing the steps, 20 runs (108 to 137 atoms): 41 to 510 s each on 16 vCPUs (AMD EPYC, Intel Xeon).", "anneals by molecular dynamics, and relaxations with a learned potential, and not DFT, 10 runs (126 to 137 atoms): 31 to 127 s each on one shared H100.", "r²SCAN+rVV10 single point, with a search for lower electronic states, 21 runs (108 to 137 atoms): 158 to 939 s each on 16 vCPUs (AMD EPYC, Intel Xeon).", "r²SCAN+rVV10 search for a saddle in the DFT code, with the learned potential PET-MAD choosing the steps, 10 runs (126 to 137 atoms): 149 to 1,873 s each on 16 vCPUs (AMD EPYC, Intel Xeon).", "rev-vdW-DF2 single point, with a search for lower electronic states, 2 runs (121 to 132 atoms): 128 to 158 s each on 16 vCPUs (AMD EPYC, Intel Xeon).", "optB88-vdW single point, with a search for lower electronic states, 2 runs (121 to 132 atoms): 111 to 148 s each on 16 vCPUs (Intel Xeon).", "HSE06-D3(BJ) single point, with a search for lower electronic states, 2 runs (121 to 132 atoms): 636 to 718 s each on 16 vCPUs (Intel Xeon).", "rev-vdW-DF2 single point of a molecule in the DFT code, with a search for lower electronic states, 4 runs (2 to 18 atoms): 15 to 64 s each on 8 vCPUs (AMD EPYC, Intel Xeon).", "optB88-vdW single point of a molecule in the DFT code, with a search for lower electronic states, 4 runs (2 to 18 atoms): 11 to 61 s each on 8 vCPUs (AMD EPYC, Intel Xeon).", "HSE06-D3(BJ) single point of a molecule in the DFT code, with a search for lower electronic states, 2 runs (2 to 5 atoms): 14 to 23 s each on 8 vCPUs (AMD EPYC).", "HSE06-D3(BJ) single point of a molecule in the DFT code, with a search for lower electronic states, 2 runs (18 atoms): 34 to 46 s each on 16 vCPUs (AMD EPYC).", "rev-vdW-DF2 single points on 6 structures in the DFT code, with a search for lower electronic states (137 atoms): 436 s on 16 vCPUs (AMD EPYC).", "optB88-vdW single points on 6 structures in the DFT code, with a search for lower electronic states (137 atoms): 599 s on 16 vCPUs (AMD EPYC).", "HSE06-D3(BJ) single points on 6 structures in the DFT code, with a search for lower electronic states (137 atoms): 5,328 s on 16 vCPUs (AMD EPYC).", "r²SCAN+rVV10 force constants by finite differences in the DFT code, 4 runs (121 to 137 atoms): 566 to 4,045 s each on 16 vCPUs (AMD EPYC, Intel Xeon).", "r²SCAN+rVV10 force constants by finite differences in the DFT code (5 atoms): 143 s on 8 vCPUs (AMD EPYC).", "rev-vdW-DF2 single points on 11 structures in the DFT code, with a search for lower electronic states (126 atoms): 820 s on 16 vCPUs (AMD EPYC).", "optB88-vdW single points on 11 structures in the DFT code, with a search for lower electronic states (126 atoms): 830 s on 16 vCPUs (AMD EPYC).", "HSE06-D3(BJ) single points on 11 structures in the DFT code, with a search for lower electronic states (126 atoms): 7,283 s on 16 vCPUs (Intel Xeon)."]}